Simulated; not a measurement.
{"material": "amorphous Ge₅Te₆₄Se₃₁", "nominal_atomic_percent": {"Ge": 5.0, "Se": 31.0, "Te": 64.0}, "how_its_cells_were_made": "A learned potential (a NEP) cooled 6 melts of about 100 atoms (starting temperature 1200 K) at 0.7 K/ps, under 0.3 GPa, and another, PET-MAD, annealed them. VASP, in r²SCAN+rVV10 without spin, then relaxed each glass's atoms and volume at 0 K. The melts were cooled under a load, which was chosen to bring six trial glasses near their measured densities. So fast a quench leaves more disorder than a real glass has, and the composition may really crystallise or unmix.", "cell": "Number 4 of 6. One cell's values scatter about the glass's.", "atoms_in_the_cell": {"Ge": 5, "Se": 31, "Te": 64}, "structure": {"method": "A learned potential's quench, last relaxed in r²SCAN+rVV10 by our DFT code.", "cubic_cell_side_angstrom": 15.051, "positions_angstrom": {"Ge": [[11.08, 5.2, 0.77], [9.57, 0.14, 13.04], [6.17, 14.77, 13.74], [4.64, 2.93, 14.05], [4.83, 4.85, 1.48]], "Se": [[12.47, 13.01, 2.62], [14.63, 14.23, 5.7], [7.64, 13.71, 5.01], [11.2, 11.94, 13.04], [5.55, 0.15, 7.98], [10.52, 2.97, 1.35], [12.0, 5.37, 13.67], [2.94, 4.02, 0.27], [14.23, 3.11, 10.83], [5.48, 7.13, 1.08], [9.52, 2.65, 9.02], [13.93, 11.06, 0.04], [4.75, 3.76, 11.83], [8.2, 4.96, 2.67], [6.44, 3.41, 0.46], [9.61, 13.15, 11.78], [7.49, 1.16, 12.43], [12.43, 6.27, 2.46], [12.38, 9.26, 0.21], [5.9, 12.43, 13.32], [14.45, 2.79, 6.32], [9.01, 6.41, 0.81], [10.37, 9.86, 1.28], [2.95, 10.49, 14.23], [5.57, 9.56, 4.46], [0.82, 0.43, 0.71], [2.25, 7.92, 5.63], [9.2, 8.85, 6.75], [11.32, 1.56, 12.31], [3.97, 0.65, 13.76], [4.91, 11.44, 5.73]], "Te": [[6.69, 10.53, 2.3], [6.09, 2.6, 7.42], [3.52, 0.7, 2.2], [12.42, 1.78, 0.08], [14.61, 0.17, 13.4], [0.23, 4.99, 7.21], [8.75, 11.93, 3.55], [10.99, 4.87, 6.27], [4.19, 7.38, 13.96], [10.05, 7.65, 4.65], [10.73, 11.0, 6.32], [14.62, 0.76, 9.67], [1.58, 12.79, 13.9], [8.9, 0.89, 4.63], [5.89, 6.03, 12.25], [2.11, 12.6, 11.15], [3.26, 10.2, 8.57], [11.96, 2.64, 7.83], [12.76, 9.22, 5.29], [1.39, 5.99, 12.68], [9.75, 14.57, 0.55], [4.24, 4.9, 4.04], [2.48, 10.1, 1.63], [7.0, 14.63, 1.15], [0.19, 13.05, 7.88], [2.28, 0.61, 10.32], [13.33, 12.49, 11.63], [9.87, 7.25, 13.18], [7.96, 10.54, 10.23], [5.6, 11.93, 10.82], [3.89, 5.81, 9.23], [8.77, 11.11, 14.77], [13.53, 8.61, 7.87], [6.64, 2.45, 4.66], [7.63, 5.74, 7.57], [4.34, 13.09, 2.35], [2.74, 12.36, 4.71], [2.97, 4.04, 7.34], [12.13, 13.56, 5.09], [3.0, 14.48, 7.87], [1.65, 7.35, 1.68], [11.41, 14.31, 8.3], [14.2, 1.55, 2.35], [8.65, 14.58, 8.73], [11.21, 8.85, 11.17], [14.74, 11.64, 2.39], [14.78, 6.59, 14.91], [12.96, 4.37, 4.19], [7.35, 6.77, 4.19], [9.98, 3.76, 11.27], [5.48, 7.49, 7.77], [0.61, 2.83, 12.92], [0.26, 6.56, 4.74], [14.59, 6.46, 10.7], [11.36, 6.94, 9.06], [1.19, 10.14, 6.72], [2.6, 1.03, 4.78], [12.08, 11.76, 9.18], [7.59, 9.08, 13.26], [8.55, 6.25, 10.17], [7.96, 12.04, 7.82], [1.83, 3.52, 3.81], [14.21, 9.2, 11.31], [2.14, 9.64, 11.11]]}}, "density": {"method": "The volume that VASP's r²SCAN+rVV10 gave after the learned potential's quench.", "known_error": "It was about 4% under the measured density in 32 chalcogenide glasses and films.", "g_per_cm3": 5.35}, "thermal_conductivity": {"method": "Calculated by the harmonic theory of Allen and Feldman, in r²SCAN+rVV10 without spin, by our plane-wave PAW DFT code. That relaxed the cell's atoms again at its volume, to 0.003 eV/Å, and found its force constants by perturbation theory, at 300 eV and Γ. They were interpolated to 4×4×4 wavevectors. The long-ranged forces of the Born charges are left out in this cell, where the filled and empty levels at that k-point, which may be a defect's, lie within 0.5 eV, and the levels there are smeared by 0.05 eV. A mode's diffusivity sums its couplings to the others by the heat flux, and we gave that sum's delta function a Gaussian's standard deviation of 0.27 meV, which is four spacings of the lower half of the modes. The modes have Bose–Einstein statistics, and the structure is frozen at every temperature. Anharmonicity, the long free paths of sound waves, any electrons' heat and a film's interfaces are left out.", "known_error": "It usually reads low, and it failed its check on changes. For about 35 chalcogenide glasses and films at room temperature, it gave a median of about 0.75 of the measured value, and 0.6 to 1.15 for eight in ten. Most bulk selenides read about 0.7, as did Ge₂Sb₂Te₅, the best-measured film, while one laboratory's films and two Te-rich glasses mostly read high. It followed the changes among bulk Ge–Ga–Se glasses, but among like tellurides it did worse than assuming none. Other temperatures are unchecked, and many such glasses soften or crystallise below 600 K.", "at_300_k_w_per_m_k": 0.138, "along_x_y_and_z_at_300_k_w_per_m_k": [0.13, 0.151, 0.133], "by_temperature_w_per_m_k": {"100 K": 0.131, "150 K": 0.135, "200 K": 0.137, "250 K": 0.138, "300 K": 0.138, "400 K": 0.138, "500 K": 0.139, "600 K": 0.139}}, "run_times": ["r²SCAN+rVV10 relaxation, perturbation theory and Allen–Feldman sums in our DFT code (100 atoms): 3,331 s on 16 vCPUs (AMD EPYC)."]}